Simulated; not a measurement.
{"formula": "PbSe", "space_group": "Fm-3m", "property": "a dopant's or impurity's charge states, levels and formation energy", "of": {"defect": "interstitial Li"}, "series": ["Guests between the atoms in PbSe (Fm-3m)", "Li between the atoms in different crystals"], "results": {"r²SCAN+rVV10": {"method": {"name": "r²SCAN+rVV10 supercell at one k-point, searched from several starting structures in PBEsol, corrected for its size, and set against HSE06's band edges, with the energies of the states that are stable or nearly so from a larger supercell of 128 atoms at four k-points", "program": "VASP 6.6.1 for the supercells and the alignment of the band edges, and our DFT code for the host's permittivities, gap in HSE06 and competing phases, with our own scripts for the search, the relaxations and the size correction", "known_error": "As it's run here, against 10 measured levels of interstitials (all in Si or Ge), this method was 0.08 eV off on average, or 7% of the gap (18% at worst), where guessing mid-gap is 27% off. Any that it didn't find in the gap (2) count as at its edge. That passed our mark. For impurities of all sorts it missed our pass mark in Ge, since it lacked over a fifth of the levels and it often mistook the change from one guest to another: 29 levels were 24% of the gap off on average, and mostly too high. The tests of the method as it's run here weren't blind: the calculation, and our rules for which values count, were refined after results on those cases had been seen, though nothing was fitted to them. Formation energies were checked only for 8 interstitial 3d metals in Si, and were 0.43 eV (16%) from measured ones on average, and mostly too low.", "formation_energies": "They are VASP's, all shifted by under 0.01 eV, which is our DFT code's difference from it on single points at a charge of +1, each with its own elements. That is because VASP's PAW files here are lighter."}, "values": {"host_band_gap_in_HSE06_eV": 0.72, "stable_charges": [1, 0], "transition_levels": [{"charges": "+1/0", "rests_on": "a hydrogen-like model with r²SCAN's band mass", "above_valence_band_eV": 0.72, "below_conduction_band_eV": 0.0, "kind": "shallow donor"}], "formation_energy_with_fermi_level_at_valence_band_top_eV": {"+1": 0.2, "0": 0.92}, "formation_energy_with_fermi_level_in_mid_gap_eV": 0.56, "growth_for_these_energies": {"favours_the_defect": "most", "chemical_potentials_from_elements_at_0_K_eV": {"Li": -1.47}, "in_equilibrium_with": ["elemental Pb", "solid Li₂Se from the Materials Project"]}}, "bader_charges": {"method": "Bader's partition of r²SCAN+rVV10's density in our DFT code, on VASP's structures and spins, in units of e. They are usually much smaller than formal charges.", "by_the_cell's_charge": {"+1": {"guest": 0.87, "nearest_neighbours": [{"element": "Pb", "count": 4, "mean_charge": 0.9, "in_the_perfect_crystal": 0.96}, {"element": "Se", "count": 4, "mean_charge": -1.04, "in_the_perfect_crystal": -0.96}]}}}, "second_code": {"method": "Our DFT code repeated the stable states in r²SCAN+rVV10 as single points on VASP's structures and spins, with its own PAW files and its own energies of the elements. It then searched each for a lower electronic state, with the spin free and the atoms held. The structures, the band edges, any change in a larger supercell and any hydrogen-like estimate are taken from the first calculation, so those aren't checked.", "formation_energy_from_the_elements_in_mid_gap": {"VASP_eV": -0.91, "dft_eV": -0.91, "difference_as_percent": -0.4}, "search_by_charge": {"+1": "It found no state more than 0.05 eV lower."}}}, "HSE06": {"method": {"name": "HSE06 supercell at one k-point, with the atoms relaxed from where r²SCAN+rVV10 left them after a search in PBEsol, and corrected for its size, with r²SCAN+rVV10's changes of energy in a larger supercell of 128 atoms at four k-points", "program": "Our DFT code, after the semilocal runs in VASP 6.6.1, with our own scripts for the search, the relaxations and the size correction", "known_error": "As it's run here, against 9 measured levels of interstitials (all in Si or Ge), this method was 0.13 eV off on average, or 12% of the gap (28% at worst), where guessing mid-gap is 26% off. Any that it didn't find in the gap (2) count as at its edge. That missed our pass mark, since it lacked over a fifth of the levels. It gave no value for 1 more. For impurities of all sorts it missed our pass mark in Ge, since it lacked over a fifth of the levels and it often mistook the change from one guest to another: 30 levels were 24% of the gap off on average, and mostly too high. The tests of the method as it's run here weren't blind: the calculation, and our rules for which values count, were refined after results on those cases had been seen, though nothing was fitted to them."}, "values": {"host_band_gap_eV": 0.72, "stable_charges": [1, 0], "transition_levels": [{"charges": "+1/0", "rests_on": "a hydrogen-like model with r²SCAN's band mass", "above_valence_band_eV": 0.72, "below_conduction_band_eV": 0.0, "kind": "shallow donor"}]}}, "DD-RSH-CAM": {"method": {"name": "DD-RSH-CAM supercell at one k-point, with the atoms relaxed from where r²SCAN+rVV10 left them after a search in PBEsol, and corrected for its size, with r²SCAN+rVV10's changes of energy in a larger supercell of 128 atoms at four k-points", "program": "Our DFT code, after the semilocal runs in VASP 6.6.1, with our own scripts for the search, the relaxations and the size correction", "known_error": "As it's run here, against 9 measured levels of interstitials (all in Si or Ge), this method was 0.23 eV off on average, or 20% of the gap (54% at worst), and mostly too high, where guessing mid-gap is 26% off. Any that it didn't find in the gap (2) count as at its edge. That missed our pass mark, since it lacked over a fifth of the levels. It gave no value for 1 more. For impurities of all sorts it missed our pass mark in Ge, since it lacked over a fifth of the levels and it often mistook the change from one guest to another: 30 levels were 23% of the gap off on average, and mostly too high. The tests of the method as it's run here weren't blind: the calculation, and our rules for which values count, were refined after results on those cases had been seen, though nothing was fitted to them."}, "values": {"host_band_gap_eV": 0.54, "stable_charges": [1, 0], "transition_levels": [{"charges": "+1/0", "rests_on": "a hydrogen-like model with r²SCAN's band mass", "above_valence_band_eV": 0.54, "below_conduction_band_eV": 0.0, "kind": "shallow donor"}]}}}, "agreement": "The functionals r²SCAN+rVV10, HSE06 and DD-RSH-CAM agree that this defect can turn positive (a donor level), and that it is stable at a charge of +1 and 0. A level counts here however deep it is, and needn't dope the crystal. The one level that can be compared is (+1/0): r²SCAN+rVV10, HSE06 and DD-RSH-CAM make it shallow by the same hydrogen-like model, and differ by under 1% of the gap. These results aren't independent: the hybrids start from r²SCAN+rVV10's structures and spins, or from each other's, and try no other charge, and r²SCAN+rVV10 takes HSE06's band edges.", "formation_energy_from_the_elements_in_mid_gap": {"about": "The guest comes from its element at 0 K, and any atom that it replaces returns to its own, so no compound limits their chemical potentials. The Fermi level is in the middle of HSE06's gap, and each method has its own lowest charge there. The elements have r²SCAN's structures and magnetic orders in each method, but for weak moments and moves worth under 0.05 eV, and any change that r²SCAN found in a larger supercell is added in each. Unless it's noted otherwise, the r²SCAN and rev-vdW-DF2 values are VASP's, shifted by our DFT code's difference from it on single points in r²SCAN. The HSE06 value comes from the same code and supercells as its levels, with no dispersion forces. The rev-vdW-DF2 value comes from single points in VASP on r²SCAN's structures and spins, at each charge within 0.5 eV of the lowest in r²SCAN. HSE06's and rev-vdW-DF2's formation energies haven't been checked against measurements.", "r²SCAN+rVV10": {"program": "VASP, shifted towards our DFT code", "charge": 1, "energy_eV": -0.91}, "HSE06": {"program": "our DFT code", "charge": 1, "energy_eV": -0.89, "by_charge_with_fermi_level_at_valence_band_top_eV": {"+1": -1.25}}, "rev-vdW-DF2": {"program": "VASP, shifted towards our DFT code", "charge": 1, "energy_eV": -0.82}, "agreement": {"on_the_sign": "they agree", "spread_eV": 0.09, "spread_as_percent_of_the_mean_size": 10}}, "explaining_quantities": {"about": "These are for the first supercell, and the charges that came out stable, except those whose energy is only an estimate. Each functional relaxes from the last one's structure, and stops once it's predicted to gain under 8 meV more (16 in r²SCAN, after its first step), so distances may be a few hundredths of an Å off its own minimum, or still the last one's. One k-point can split bonds that should be equal, by as much as 6% for a soft centre in a narrow gap, and so a splitting of that size doesn't show a real distortion. A guest's move off its site may be false too. Orbitals are Kohn–Sham ones at the supercell's one k-point, which misses the band edges, and count from that functional's own valence-band top with no correction for the cell's charge, so they aren't transition levels. The nearest atoms needn't all be bonded.", "host_band_edges_on_r²SCAN+rVV10's_structure_with_the_mean_potentials_aligned": {"r²SCAN+rVV10": {"valence_band_top_eV": 0.0, "conduction_band_bottom_eV": 0.57}, "HSE06": {"valence_band_top_eV": -0.12, "conduction_band_bottom_eV": 0.6}}, "host_static_permittivity_in_r²SCAN_principal_values": [215.4, 215.4, 215.4], "r²SCAN+rVV10": {"moments_and_shares": "within VASP's atomic spheres", "by_charge": {"+1": {"no_atom_moved_in_this_functional": true, "nearest_atoms_Å": {"Se": [2.57, 2.59, 2.6, 2.61], "Pb": [2.92, 2.92, 2.93, 2.94]}, "largest_move_of_a_host_atom_Å": 0.28, "the_cell's_moment_μB": 0, "highest_filled_orbital": {"eV": -0.35, "percent_on_the_guest": 0}, "lowest_empty_orbital": {"eV": 0.87, "percent_on_the_guest": 1}}}}, "HSE06": {"moments_and_shares": "Hirshfeld's and Voronoi's, in our DFT code", "by_charge": {"+1": {"nearest_atoms_Å": {"Se": [2.57, 2.58, 2.6, 2.6], "Pb": [2.92, 2.92, 2.94, 2.94]}, "largest_move_of_a_host_atom_Å": 0.28, "the_cell's_moment_μB": 0, "highest_filled_orbital": {"eV": -0.39, "percent_on_the_guest": 0}, "lowest_empty_orbital": {"eV": 1.05, "percent_on_the_guest": 1}}}}, "DD-RSH-CAM": {"moments_and_shares": "Hirshfeld's and Voronoi's, in our DFT code", "by_charge": {"+1": {"no_atom_moved_in_this_functional": true, "nearest_atoms_Å": {"Se": [2.57, 2.59, 2.6, 2.61], "Pb": [2.92, 2.92, 2.93, 2.94]}, "largest_move_of_a_host_atom_Å": 0.28, "the_cell's_moment_μB": 0, "highest_filled_orbital": {"eV": -0.42, "percent_on_the_guest": 0}, "lowest_empty_orbital": {"eV": 0.87, "percent_on_the_guest": 2}}}}}, "structure": {"host": {"relaxed_in": "r²SCAN+rVV10", "relaxed_by": "our DFT code", "cell": {"a": 6.141}, "sites": [["Pb", "4a", 0, 0, 0], ["Se", "4b", 0.5, 0.5, 0.5]], "starting_structure": "a measured one from the Crystallography Open Database"}, "defect_in_r²SCAN+rVV10": {"supercell_vectors_Å": [[9.211, 0.0, -9.211], [0.0, 9.211, -9.211], [9.211, 9.211, 0.0]], "the_16_nearest_atoms_from_the_guest_by_charge_Å": {"+1": [["Se", -1.5, 1.46, 1.5], ["Se", 1.51, 1.46, -1.51], ["Se", 1.51, -1.51, 1.49], ["Se", -1.5, -1.51, -1.51], ["Pb", 1.7, 1.68, 1.68], ["Pb", -1.69, 1.67, -1.7], ["Pb", -1.68, -1.73, 1.67], ["Pb", 1.68, -1.73, -1.69], ["Pb", -1.53, 4.55, 1.53], ["Pb", 1.54, 4.55, -1.55], ["Pb", -1.54, 1.51, 4.57], ["Pb", -4.58, 1.51, 1.53], ["Pb", 4.59, 1.51, -1.55], ["Pb", 1.55, 1.51, -4.59], ["Pb", 1.54, -1.57, 4.58], ["Pb", -4.58, -1.57, -1.55]]}}}, "notes": {"on all the methods": ["Charges from +1 to −1 were calculated, in a supercell of 54 atoms whose images lie 13.0 Å apart. There, at one mean-value k-point, away from Γ, VASP relaxed 21 defect structures with PBEsol, and then, with r²SCAN+rVV10, the best at each charge that the defect held. A relaxation stops, often at its first step in the second functional, once it is predicted to gain under 4 meV more in the first or 8 meV in the second (16 after its first step), and that gain is counted. One that runs out of steps may have up to 50 meV left. The size correction (after Kumagai and Oba) uses a static permittivity of over 200. Of the structures in PBEsol, 16 began from random places, at a charge of +1. An earlier best structure at each such charge was also relaxed further in PBEsol, towards a tolerance of 0.2 meV. Where PBEsol left other forms near the best there, the lowest few were relaxed in r²SCAN+rVV10 too. That stage found no clearly lower state that is counted.", "Only its likeliest places and some random ones were calculated, so a lower one may have been missed.", "A guest that takes a host atom's site, and leaves that atom between the others, can count as this defect too, but the search often misses such forms. The values aren't compared with those of the two as separate defects, which may cost less.", "Only the nearest neighbours are listed, so longer bonds may be left out.", "Every value leaves out spin–orbit coupling, which in r²SCAN+rVV10 narrows the host's gap by 0.54 eV (95%).", "The host was relaxed with its symmetry kept. On a coarser k-mesh that both codes took, VASP's gap with the supercell's PAW files differs from our DFT code's in HSE06 by +0.020 eV (+2.7%), and in DD-RSH-CAM by +0.061 eV (+11.4%). The conduction-band bottom is set by our DFT code's gap, so depths below it from VASP's cells would change by as much against VASP's own.", "DD-RSH-CAM's share of exact exchange comes from the electronic permittivity in r²SCAN, and wasn't made self-consistent. Fitted to the screening in the random-phase approximation on r²SCAN's bands, its inverse range is 1.19 Å⁻¹.", "Spin–orbit coupling closes the host's gap in r²SCAN, or nearly does, and may invert its bands, so that gap's change may understate how far the edges move.", "The search can still miss a lower structure. In 91 settled defects of a random sample, twelve further random starting structures at each charge that they held lowered the least energy at some Fermi level by over 0.1 eV in 11, in r²SCAN's first supercell. The median of those falls was 0.4 eV (17% of the gap), and the largest 1.9 eV. Counting unstable charges too, 27 of 424 states fell by over 0.1 eV. This record's search had one more round than was tested there, and how often that still misses a structure wasn't measured.", "To scale any error here, 0.1 eV is 14% of this crystal's gap in HSE06. The tests and other runs of ours that the methods' notes cite mostly used earlier builds of the programs."], "on r²SCAN+rVV10": ["Aligned by the mean electrostatic potential, HSE06's valence-band top lies 0.12 eV below r²SCAN+rVV10's, and its conduction-band bottom 0.03 eV above r²SCAN+rVV10's, whose gap is 0.57 eV with the supercell's settings. Unless it is said below, a deep level stays put while those edges move, so its depth changes by that edge's shift.", "With r²SCAN+rVV10, VASP also relaxed the states that are stable or nearly so in a larger supercell, of 128 atoms whose images lie 17.4 Å apart, and corrected them likewise. That changed their energies by −0.02 eV at +1. In that cell they and the perfect crystal were last relaxed with four k-points in place of one, which by itself changed their energies by up to 0.01 eV. The results include those changes, while the structures are the first cell's. Any other charge takes the change of the nearest one that was repeated. Counting from the valence-band top, the first cell alone gave (+1/0) shallow, under 0.01 eV from the conduction-band bottom by a hydrogen-like model.", "The level (+1/0) is shallow: no deeper state of its electron was found by a search that began in PBEsol, and a hydrogen-like model with a calculated band mass of 0.17 free-electron masses binds it by under 0.01 eV.", "At a charge of +1, it has 4 Se at 2.57 to 2.61 Å and 4 Pb at 2.93 Å.", "From its element at 0 K, whatever else that would form, it costs 1.47 eV less.", "The chemical potentials rest on energies at 0 K in r²SCAN+rVV10, by our DFT code, of the elements, the host and any competing phases, each relaxed within its symmetry and searched for lower magnetic states in small cells. Those phases were picked from lists of known and predicted crystals by earlier calculations and learned potentials' estimates, so one may have been missed. Unmeasured cells that seem to be only the host with a little of the guest weren't counted."], "on HSE06": ["Our DFT code then relaxed the perfect cell and two of the defect's structures in HSE06, on the same lattice but without dispersion forces. The perfect cell's atoms hardly moved. The valence-band top is the perfect cell's highest level, moved by HSE06's step from its k-point to the true top, and the gap of 0.7 eV is HSE06's by our DFT code.", "At each structure's end our DFT code searched for a lower electronic state, with the net spin free. The atoms were held in that search, so it can miss a state that is lower only once they have moved. For the states that count it found none more than 0.03 eV lower.", "With r²SCAN+rVV10, VASP also relaxed the states that are stable or nearly so in a larger supercell, of 128 atoms whose images lie 17.4 Å apart, and corrected them likewise. That changed their energies by −0.02 eV at +1. In that cell they and the perfect crystal were last relaxed with four k-points in place of one, which by itself changed their energies by up to 0.01 eV. HSE06 wasn't run in that cell, and its energies at those charges are given the same changes. Any other charge takes the change of the nearest one that was repeated.", "As the Fermi level rises through the gap, the defect's charge goes from +1 to 0. (+1/0) is shallow: no deeper state of its electron was found, and a hydrogen-like model with a calculated band mass of 0.17 free-electron masses binds it by under 0.01 eV. No negative state was found to be stable in the gap.", "Counting from the valence-band top, the study from r²SCAN+rVV10's energies, in the same gap, has (+1/0) shallow, under 0.01 eV from the conduction-band bottom by a hydrogen-like model.", "At a charge of +1, it has 4 Se at 2.57 to 2.60 Å and 4 Pb at 2.93 Å.", "In HSE06 some of the charge is in a band at a charge of 0, so that state is left out.", "The defect's own relaxation in HSE06 gained 0.00 eV at +1.", "These further numbers aren't settled. A state at a charge of 0 isn't counted, since some of the charge is in a band. If it is counted, then by HSE06's own states, at +1 and 0, (+1/0) lies 0.21 eV inside the conduction band. The energy of so spread an electron depends on the cell. At its one k-point, the perfect crystal's lowest empty level lies 0.36 eV above the conduction-band bottom, and the electron gains up to 0.08 eV by exchange with itself.", "A shallow level's depth isn't the hybrid's own, since the model takes the mass and permittivity that the study in r²SCAN used."], "on DD-RSH-CAM": ["Our DFT code then relaxed the perfect cell and two of the defect's structures in DD-RSH-CAM, on the same lattice but without dispersion forces. The perfect cell's atoms hardly moved. The valence-band top is the perfect cell's highest level, moved by DD-RSH-CAM's step from its k-point to the true top, and the gap of 0.5 eV is DD-RSH-CAM's by our DFT code. DD-RSH-CAM's share of exact exchange falls from 100% at short range to 6% at long range, which is the inverse of the crystal's electronic permittivity, and is half way between at 0.4 Å.", "At each structure's end our DFT code searched for a lower electronic state, with the net spin free. The atoms were held in that search, so it can miss a state that is lower only once they have moved. For the states that count it found none more than 0.03 eV lower.", "With r²SCAN+rVV10, VASP also relaxed the states that are stable or nearly so in a larger supercell, of 128 atoms whose images lie 17.4 Å apart, and corrected them likewise. That changed their energies by −0.02 eV at +1. In that cell they and the perfect crystal were last relaxed with four k-points in place of one, which by itself changed their energies by up to 0.01 eV. DD-RSH-CAM wasn't run in that cell, and its energies at those charges are given the same changes. Any other charge takes the change of the nearest one that was repeated.", "As the Fermi level rises through the gap, the defect's charge goes from +1 to 0. (+1/0) is shallow: no deeper state of its electron was found, and a hydrogen-like model with a calculated band mass of 0.17 free-electron masses binds it by under 0.01 eV. No negative state was found to be stable in the gap.", "Counting from the valence-band top, the study from r²SCAN+rVV10's energies, in HSE06's gap of 0.7 eV, has (+1/0) shallow, under 0.01 eV from the conduction-band bottom by a hydrogen-like model.", "At a charge of +1, it has 4 Se at 2.57 to 2.61 Å and 4 Pb at 2.93 Å.", "In DD-RSH-CAM some of the charge is in a band at a charge of 0, so that state is left out.", "The defect's own relaxation in DD-RSH-CAM gained 0.00 eV at +1.", "These further numbers aren't settled. A state at a charge of 0 isn't counted, since some of the charge is in a band. If it is counted, then by DD-RSH-CAM's own states, at +1 and 0, (+1/0) lies 0.21 eV inside the conduction band. The energy of so spread an electron depends on the cell. At its one k-point, the perfect crystal's lowest empty level lies 0.36 eV above the conduction-band bottom, and the electron gains up to 0.10 eV by exchange with itself.", "A shallow level's depth isn't the hybrid's own, since the model takes the mass and permittivity that the study in r²SCAN used."]}, "run_times": ["HSE06 single point, with a search for lower states, in our DFT code (54 atoms): 208 s on 8 vCPUs (AMD EPYC).", "HSE06 relaxation, with a search for lower states, in our DFT code, 3 runs (54 to 55 atoms): 107 to 539 s each on 8 vCPUs (AMD EPYC).", "HSE06 band edges of the host in our DFT code (2 atoms): 6 s on 16 vCPUs (AMD EPYC).", "DD-RSH-CAM single point, with a search for lower states, in our DFT code (54 atoms): 393 s on 8 vCPUs (AMD EPYC).", "DD-RSH-CAM relaxation, with a search for lower states, in our DFT code, 3 runs (54 to 55 atoms): 129 to 1,013 s each on 8 vCPUs (AMD EPYC, Intel Xeon).", "DD-RSH-CAM band edges of the host in our DFT code (2 atoms): 6 s on 16 vCPUs (AMD EPYC).", "HSE06 single point of a reference in our DFT code (1 atoms): 7 s on 8 vCPUs (AMD EPYC).", "r²SCAN+rVV10 single point, with a search for lower states, in our DFT code, 2 runs (54 to 55 atoms): 60 to 196 s each on 8 vCPUs (AMD EPYC, Intel Xeon).", "r²SCAN+rVV10 single point of a reference in our DFT code (1 atoms): 7 s on 8 vCPUs (Intel Xeon)."]}